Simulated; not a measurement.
{"formula": "Cs2LiF3", "space_group": "C2/m", "property": "relaxed structure and formation energy", "method": {"name": "r²SCAN", "program": "dft", "known_error": "On oxides and halides in our tests, it missed measured formation enthalpies by 0.07 eV per atom and volumes by 1% on average. Its competing phases and elements may have used any of our builds. Put on one zero, their energies agreed within 0.13 meV per atom in nine of ten, but about one magnetic run in fifty ended in another state."}, "notes": ["A learned potential took the relaxation's first steps, and DFT finished it. No distortion of lower symmetry was looked for, except any that an order of spins or orbitals brings, so the crystal may be unstable against one.", "The hull is built from a list of measured and predicted phases of these elements, in the same method. Most of those were relaxed by a learned potential and then loosely by DFT, which in a few left the potential's cell as it was.", "A label such as Cs1 counts that element's sites, in the structure's order.", "The formation energy is relative to bcc Cs, bcc Li and F₂ molecules.", "The gap of a halide in r²SCAN is typically 25 to 35% too narrow, by our tests."], "values": {"formation_energy_eV_per_atom": -2.955, "energy_above_hull_meV_per_atom": 10, "cohesive_energy_eV_per_atom": 3.88, "band_gap_eV": 6.88, "gap_is_direct": false, "least_direct_gap_eV": 6.94, "density_g_per_cm3": 4.42, "volume_Å3_per_atom": 20.62, "magnetic_order": "none", "dimensions_of_bonding": 3, "is_polar": false, "nearest_neighbours_Å": {"Li–F": 1.86, "Cs–F": 2.93}, "neighbours": {"Cs1": "7 F at 2.96 to 3.08 Å", "Cs2": "7 F (5 at 2.93 to 3.10 and 2 at 3.50 Å) [2 more F at 3.68 Å]", "Li": "4 F (1 at 1.86, 2 at 1.87 and 1 at 1.88 Å) [LiF₄ tetrahedron, angles 95 to 114°]", "F1": "2 Li at 1.87 Å (85° apart) and 4 Cs (2 at 2.98 and 2 at 3.50 Å)", "F2": "1 Li at 1.86 Å and 5 Cs at 2.95 to 3.10 Å", "F3": "1 Li at 1.88 Å and 5 Cs at 2.93 to 3.08 Å"}, "shortest_distances_of_other_pairs_Å": {"Li–Li": 2.52, "Cs–Li": 3.51, "Cs–Cs": 3.74}, "lowest_mixture_of_other_formulas": [{"formula": "CsLiF2", "space_group": "C2/c", "share_of_atoms": 0.667, "formation_energy_eV_per_atom": -3.019, "structure_is_from": "the Materials Project"}, {"formula": "CsF", "space_group": "Fm-3m", "share_of_atoms": 0.333, "formation_energy_eV_per_atom": -2.856, "structure_is_from": "the Materials Project"}], "energy_above_that_mixture_meV_per_atom": 10}, "structure": {"cell": {"a": 11.923, "b": 6.101, "c": 8.421, "beta": 126.09}, "sites": [["Cs", "4i", 0.0778, 0, 0.345], ["Cs", "4i", 0.3136, 0, 0.189], ["Li", "4i", 0.3884, 0, 0.8288], ["F", "4g", 0, 0.2731, 0], ["F", "4i", 0.2126, 0, 0.7744], ["F", "4i", 0.3851, 0, 0.6033]], "relaxed_in": "r²SCAN", "before_relaxation": {"source": "a calculated one from the Alexandria database", "space_group": "C2/m", "cell": {"a": 12.172, "b": 6.234, "c": 8.519, "beta": 126.19}, "sites": [["Cs", "4i", 0.0793, 0, 0.3441], ["Cs", "4i", 0.3186, 0, 0.1919], ["Li", "4i", 0.3848, 0, 0.8267], ["F", "4g", 0, 0.274, 0], ["F", "4i", 0.2088, 0, 0.7737], ["F", "4i", 0.384, 0, 0.601]]}}, "notes_on_the_results": {"notes": ["Through its 4 F, Li shares an edge with 1 Li. That count leaves out Cs.", "Another structure of this formula, one from the Materials Project in space group Cmcm, lies 42 meV per atom above the crystal.", "The relaxed crystal is itself among the listed phases, one from Alexandria.", "No moments survive from a start with parallel spins.", "The band gap is indirect, from the zone-boundary point k = (1, 0, 0) to Γ. The least direct gap lies at Γ. Here k is in the reciprocal axes of the conventional cell."]}, "run_times": {"relaxation_and_ground_state": ["The learned potential PET-MAD, first guess at the structure, which DFT may not use (12 atoms): 14 s on 4 vCPUs (AMD EPYC).", "r²SCAN single point, 2 runs (12 atoms): 13 s (45 k-points, spin-polarised) and 18 s (160 k-points) on 4 vCPUs (Intel Xeon).", "r²SCAN relaxation (12 atoms, 45 k-points, 4 steps): 6 s on 16 vCPUs (Intel Xeon).", "r²SCAN single point with band energies (12 atoms, 45 k-points, bands at 90 k-points): 7 s on 16 vCPUs (Intel Xeon).", "r²SCAN single point with band energies (12 atoms, 45 k-points, bands at 20 k-points): 10 s on 4 vCPUs (Intel Xeon).", "Together these used 7.1 vCPU-minutes."]}}